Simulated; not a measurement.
{"formula": "Rb2MgIBr3", "space_group": "Immm", "property": "relaxed structure and formation energy", "method": {"name": "r²SCAN+rVV10", "program": "dft"}, "notes": ["A learned potential took the relaxation's first steps, and DFT finished it. No distortion of lower symmetry was looked for, except any that an order of spins or orbitals brings, so the crystal may be unstable against one.", "The values with spin–orbit coupling rest on a further run, with no atom moved. All the others leave it out.", "The hull is built from a list of measured and predicted phases of these elements, in the same method. Most of those were relaxed by a learned potential and then loosely by DFT, which in a few left the potential's cell as it was.", "A label such as Br1 counts that element's sites, in the structure's order.", "The formation energy is relative to bcc Rb, hcp Mg, solid I₂ and solid Br₂.", "Our list of phases has no other structure of this formula, so none was compared.", "The gap of a halide in r²SCAN+rVV10 is typically 25 to 35% too narrow, by our tests.", "With spin–orbit coupling a gap in r²SCAN+rVV10 is usually too narrow, so it needn't be nearer the real one than the gap without."], "structure": {"cell": {"a": 5.305, "b": 5.683, "c": 16.98}, "sites": [["Rb", "4i", 0, 0, 0.3548], ["Mg", "2a", 0, 0, 0], ["I", "2d", 0.5, 0, 0.5], ["Br", "2b", 0, 0.5, 0.5], ["Br", "4i", 0, 0, 0.1575]], "relaxed_in": "r²SCAN+rVV10", "before_relaxation": {"source": "a calculated one from the Alexandria database", "space_group": "Immm", "cell": {"a": 5.459, "b": 5.824, "c": 17.179}, "sites": [["Rb", "4i", 0, 0, 0.3551], ["Mg", "2a", 0, 0, 0], ["I", "2d", 0.5, 0, 0.5], ["Br", "2b", 0, 0.5, 0.5], ["Br", "4i", 0, 0, 0.1558]]}}, "values": {"formation_energy_eV_per_atom": -1.743, "energy_above_hull_meV_per_atom": 66, "cohesive_energy_eV_per_atom": 3.08, "band_gap_eV": 4.04, "gap_is_direct": false, "least_direct_gap_eV": 4.38, "density_g_per_cm3": 3.64, "volume_Å3_per_atom": 36.57, "magnetic_order": "none", "formation_energy_with_spin_orbit_eV_per_atom": -1.736, "band_gap_with_spin_orbit_eV": 3.91, "least_direct_gap_with_spin_orbit_eV": 4.2, "dimensions_of_bonding": 3, "is_polar": false, "nearest_neighbours_Å": {"Mg–Br": 2.65, "Mg–I": 2.84, "Rb–Br": 3.35}, "neighbours": {"Rb": "7 Br (1 at 3.35, 2 at 3.76 and 4 at 3.89 Å) and 2 I at 3.62 Å", "Mg": "4 Br (2 at 2.65 and 2 at 2.68 Å) and 2 I at 2.84 Å [MgBr₄I₂ octahedron]", "I": "2 Mg at 2.84 Å (180° apart) and 4 Rb at 3.62 Å", "Br1": "2 Mg at 2.65 Å (180° apart) and 4 Rb at 3.76 Å", "Br2": "1 Mg at 2.68 Å and 5 Rb (1 at 3.35 and 4 at 3.89 Å)"}, "lowest_mixture_of_other_formulas": [{"formula": "RbMgBr3", "space_group": "P6_3/mmc", "share_of_atoms": 0.714, "formation_energy_eV_per_atom": -1.848, "structure_is_by_analogy": true}, {"formula": "RbI", "space_group": "Fm-3m", "share_of_atoms": 0.286, "formation_energy_eV_per_atom": -1.71, "structure_is_from": "the Materials Project"}], "energy_above_that_mixture_meV_per_atom": 66}, "notes_on_the_results": {"notes": ["Through its 2 I and 4 Br, Mg shares corners with 4 Mg (Mg–Br/I–Mg 180°). That count leaves out Rb.", "No moments survive from a start with parallel spins.", "The band gap is indirect, from the zone-boundary point k = (0.5, 0.5, 0) to Γ. The least direct gap lies at Γ. Here k is in the reciprocal axes of the conventional cell."], "on_the_method": {"known_error": "On compounds with a large volume per atom in our tests, it missed measured formation enthalpies by 0.06 eV per atom and volumes by 1.7% on average. Its competing phases and elements may have used any of our builds. Put on one zero, their energies agreed within 0.13 meV per atom in nine of ten, but about one magnetic run in fifty ended in another state."}}, "run_times": {"relaxation_and_ground_state": ["The learned potential PET-MAD, first guess at the structure, which DFT may not use (7 atoms): 13 s on 4 vCPUs (Intel Xeon).", "r²SCAN+rVV10 single point, 2 runs (7 atoms): 5 s (24 k-points) and 14 s (36 k-points, spin-polarised) on 4 vCPUs (Intel Xeon).", "r²SCAN+rVV10 relaxation (7 atoms, 36 k-points, 6 steps): 15 s on 4 vCPUs (Intel Xeon).", "r²SCAN+rVV10 relaxation (7 atoms, 147 k-points, 3 steps): 5 s on 16 vCPUs (Intel Xeon).", "r²SCAN+rVV10 single point with band energies, 3 runs (7 atoms, 36 k-points): from 6 s (bands at 24 k-points) to 11 s (bands at 63 k-points) on 4 vCPUs (Intel Xeon), summing to 24 s.", "r²SCAN+rVV10+SOC single point with band energies, 2 runs (7 atoms, 24 k-points): 4 s (bands at 9 k-points) and 8 s (with a search for the band edges over many further k-points) on 16 vCPUs.", "Together these used 9.3 vCPU-minutes."]}}